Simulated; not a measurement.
{"material": "amorphous P₀.₇Hf₀.₃O₂.₃₅ on 4H-SiC", "family": "amorphous insulators on GaN and silicon carbide", "design": {"channel": "4H-SiC", "host": "P", "guest": "Hf", "share": 0.3, "nitrogen": 0}, "what": "one periodic stack of amorphous P₀.₇Hf₀.₃O₂.₃₅ and 4H-SiC(0001), with two interfaces", "formula": "Hf9C120H24O80P20Si120", "method": "Quenched from the melt with the learned potential PET-MAD, and partly relaxed in r²SCAN with the channel's inner planes held. The barriers use this stack's line-up, HSE06 edges for the channel, and dielectric-dependent PBE0 edges for the vibrating glass. The channel is two mirrored halves, whose backs are capped with hydrogen and face each other across a gap.", "check_against_measurements": {"summary": "Barriers for holes were compared with 18 photoemission values from three groups, mostly of simple oxides on GaN. A change of insulator within one group's values was 0.63 eV off, against 1.03 eV for predicting no change, but among the metal oxides alone it was hardly better than predicting no change. Barriers for electrons failed the same check (1.6 eV off, no better than no change), and oxynitrides, the interface's own dipole and the other properties are unchecked.", "properties": {"barrier for holes": {"bar": "missed, with an error in a change of 0.63 eV, where 0.5 was allowed and predicting no change gives 1.03", "least_change_taken_as_resolved": "0.65 eV"}}, "failed": {"barrier for electrons": "an error in a change of 1.63 eV, against a bar of 0.50 and 1.60 for predicting no change"}}, "known_limit": "Against 12 measured cases on GaN and SiC, ten of this method's conduction edges were within about 0.8 eV, as often high as low. MgO's was about 3 eV too low, and that of an oxide of Al and Ti 1.5 eV too high. So a change in the barrier for electrons between insulators was no better than predicting none.", "caveats": ["By our own rule, a cell is partly crystallised if its cations' strongest Bragg peak is over half a perfect crystal's. Glassy ones have 0.15 to 0.4 of it, and some lie between.", "The hybrid's gaps of these glasses can miss those of real films by about 2 eV either way. Silica's is 9.9 eV against a measured 8.9 (Afanas'ev and Stesmans, 2000), and MgO's barriers on GaN are 2.3 eV for holes and 0.1 for electrons, against a measured 1.2 and 2.8 (Supardan and colleagues, 2019)."], "quench_ps": 13.8, "partly_crystallised": false, "strongest_bragg_peak_of_the_cations": 0.282, "barriers_ev": {"electrons": 2.736, "holes": 3.035}, "r2scan_gap_at_one_k_point_ev": 2.217, "largest_force_left_ev_angstrom": 0.118, "structure_from_learned_potential": {"lattice_angstrom": [[9.228, 5.328, 0.0], [-9.228, 5.328, 0.0], [0.0, 0.0, 46.003]], "sites_fractional": [["Si", 0.9876, 0.494, 0.5971], ["Si", 0.1643, 0.8282, 0.5953], ["Si", 0.0006, 0.0005, 0.5943], ["Si", 0.1627, 0.3263, 0.5965], ["Si", 0.3286, 0.6697, 0.596], ["Si", 0.3279, 0.1651, 0.5951], ["Si", 0.4974, 0.4976, 0.5981], ["Si", 0.665, 0.8359, 0.5959], ["Si", 0.505, 0.0025, 0.5944], ["Si", 0.6637, 0.3334, 0.5944], ["Si", 0.8332, 0.6641, 0.5959], ["Si", 0.8294, 0.1639, 0.595], ["C", 0.1604, 0.6612, 0.5821], ["C", 0.3332, 0.9987, 0.5831], ["C", 0.1648, 0.1658, 0.5802], ["C", 0.33, 0.4998, 0.5847], ["C", 0.4973, 0.8316, 0.5816], ["C", 0.4944, 0.3321, 0.5822], ["C", 0.6637, 0.6664, 0.5839], ["C", 0.8324, 0.9984, 0.5816], ["C", 0.6668, 0.1678, 0.5806], ["C", 0.8294, 0.4988, 0.5803], ["C", 0.0004, 0.8332, 0.5823], ["C", 0.9982, 0.331, 0.5834], ["Si", 0.165, 0.6652, 0.5411], ["Si", 0.3334, 0.9999, 0.5412], ["Si", 0.1664, 0.1668, 0.5402], ["Si", 0.3328, 0.5, 0.5419], ["Si", 0.4994, 0.8327, 0.5408], ["Si", 0.4989, 0.3336, 0.5412], ["Si", 0.6657, 0.6662, 0.5418], ["Si", 0.8332, 0.9997, 0.5407], ["Si", 0.667, 0.1671, 0.5404], ["Si", 0.833, 0.4999, 0.5406], ["Si", 0.0001, 0.833, 0.541], ["Si", 0.9996, 0.3329, 0.5416], ["C", 0.1667, 0.5, 0.5274], ["C", 0.3333, 0.8333, 0.5274], ["C", 0.1667, 1.0, 0.5274], ["C", 0.3333, 0.3333, 0.5274], ["C", 0.5, 0.6667, 0.5274], ["C", 0.5, 0.1667, 0.5274], ["C", 0.6667, 0.5, 0.5274], ["C", 0.8333, 0.8333, 0.5274], ["C", 0.6667, 1.0, 0.5274], ["C", 0.8333, 0.3333, 0.5274], ["C", 0.0, 0.6667, 0.5274], ["C", 0.0, 0.1667, 0.5274], ["Si", 0.1667, 0.5, 0.4862], ["Si", 0.3333, 0.8333, 0.4862], ["Si", 0.1667, 1.0, 0.4862], ["Si", 0.3333, 0.3333, 0.4862], ["Si", 0.5, 0.6667, 0.4862], ["Si", 0.5, 0.1667, 0.4862], ["Si", 0.6667, 0.5, 0.4862], ["Si", 0.8333, 0.8333, 0.4862], ["Si", 0.6667, 1.0, 0.4862], ["Si", 0.8333, 0.3333, 0.4862], ["Si", 0.0, 0.6667, 0.4862], ["Si", 0.0, 0.1667, 0.4862], ["C", 0.1667, 0.6667, 0.4725], ["C", 0.3333, 0.0, 0.4725], ["C", 0.1667, 0.1667, 0.4725], ["C", 0.3333, 0.5, 0.4725], ["C", 0.5, 0.8333, 0.4725], ["C", 0.5, 0.3333, 0.4725], ["C", 0.6667, 0.6667, 0.4725], ["C", 0.8333, 0.0, 0.4725], ["C", 0.6667, 0.1667, 0.4725], ["C", 0.8333, 0.5, 0.4725], ["C", 0.0, 0.8333, 0.4725], ["C", 0.0, 0.3333, 0.4725], ["Si", 0.1667, 0.6667, 0.4315], ["Si", 0.3333, 0.0, 0.4315], ["Si", 0.1667, 0.1667, 0.4315], ["Si", 0.3333, 0.5, 0.4315], ["Si", 0.5, 0.8333, 0.4315], ["Si", 0.5, 0.3333, 0.4315], ["Si", 0.6667, 0.6667, 0.4315], ["Si", 0.8333, 0.0, 0.4315], ["Si", 0.6667, 0.1667, 0.4315], ["Si", 0.8333, 0.5, 0.4315], ["Si", 0.0, 0.8333, 0.4315], ["Si", 0.0, 0.3333, 0.4315], ["C", 1.0, 0.5, 0.4179], ["C", 0.1667, 0.8333, 0.4179], ["C", 0.0, 0.0, 0.4179], ["C", 0.1667, 0.3333, 0.4179], ["C", 0.3333, 0.6667, 0.4179], ["C", 0.3333, 0.1667, 0.4179], ["C", 0.5, 0.5, 0.4179], ["C", 0.6667, 0.8333, 0.4179], ["C", 0.5, 1.0, 0.4179], ["C", 0.6667, 0.3333, 0.4179], ["C", 0.8333, 0.6667, 0.4179], ["C", 0.8333, 0.1667, 0.4179], ["Si", 1.0, 0.5, 0.3768], ["Si", 0.1667, 0.8333, 0.3768], ["Si", 0.0, 0.0, 0.3768], ["Si", 0.1667, 0.3333, 0.3768], ["Si", 0.3333, 0.6667, 0.3768], ["Si", 0.3333, 0.1667, 0.3768], ["Si", 0.5, 0.5, 0.3768], ["Si", 0.6667, 0.8333, 0.3768], ["Si", 0.5, 1.0, 0.3768], ["Si", 0.6667, 0.3333, 0.3768], ["Si", 0.8333, 0.6667, 0.3768], ["Si", 0.8333, 0.1667, 0.3768], ["C", 0.1667, 0.6667, 0.3631], ["C", 0.3333, 0.0, 0.3631], ["C", 0.1667, 0.1667, 0.3631], ["C", 0.3333, 0.5, 0.3631], ["C", 0.5, 0.8333, 0.3631], ["C", 0.5, 0.3333, 0.3631], ["C", 0.6667, 0.6667, 0.3631], ["C", 0.8333, 0.0, 0.3631], ["C", 0.6667, 0.1667, 0.3631], ["C", 0.8333, 0.5, 0.3631], ["C", 0.0, 0.8333, 0.3631], ["C", 0.0, 0.3333, 0.3631], ["H", 0.1667, 0.6667, 0.3398], ["H", 0.3333, 0.0, 0.3398], ["H", 0.1667, 0.1667, 0.3398], ["H", 0.3333, 0.5, 0.3398], ["H", 0.5, 0.8333, 0.3398], ["H", 0.5, 0.3333, 0.3398], ["H", 0.6667, 0.6667, 0.3398], ["H", 0.8333, 0.0, 0.3398], ["H", 0.6667, 0.1667, 0.3398], ["H", 0.8333, 0.5, 0.3398], ["H", 0.0, 0.8333, 0.3398], ["H", 0.0, 0.3333, 0.3398], ["Si", 0.9987, 0.5052, 0.0008], ["Si", 0.1647, 0.8337, 0.0024], ["Si", 0.9971, 0.0028, 0.0003], ["Si", 0.1642, 0.3378, 0.0004], ["Si", 0.3352, 0.671, 0.9993], ["Si", 0.3276, 0.1667, 0.0017], ["Si", 0.4993, 0.4987, 0.0001], ["Si", 0.6633, 0.835, 0.9993], ["Si", 0.4988, 0.9982, 0.9984], ["Si", 0.6628, 0.3366, 0.0002], ["Si", 0.8355, 0.671, 0.0026], ["Si", 0.8328, 0.1686, 0.9994], ["C", 0.1666, 0.6675, 0.0141], ["C", 0.3327, 0.0007, 0.013], ["C", 0.1635, 0.1692, 0.0143], ["C", 0.3345, 0.5027, 0.0128], ["C", 0.4992, 0.8352, 0.0143], ["C", 0.4966, 0.3327, 0.0142], ["C", 0.6658, 0.6675, 0.0128], ["C", 0.8302, 0.0006, 0.0136], ["C", 0.6643, 0.1689, 0.0119], ["C", 0.831, 0.501, 0.0142], ["C", 0.0002, 0.8378, 0.0149], ["C", 0.9975, 0.3378, 0.0136], ["Si", 0.167, 0.6665, 0.055], ["Si", 0.3336, 0.9999, 0.0547], ["Si", 0.1659, 0.1672, 0.055], ["Si", 0.3339, 0.5007, 0.0544], ["Si", 0.5001, 0.834, 0.0546], ["Si", 0.4993, 0.3332, 0.0551], ["Si", 0.6662, 0.667, 0.0546], ["Si", 0.8325, 0.0001, 0.0545], ["Si", 0.6662, 0.1667, 0.054], ["Si", 0.8329, 0.4995, 0.0552], ["Si", 0.0001, 0.8345, 0.0555], ["Si", 0.9994, 0.3342, 0.0547], ["C", 0.1667, 0.5, 0.0683], ["C", 0.3333, 0.8333, 0.0683], ["C", 0.1667, 1.0, 0.0683], ["C", 0.3333, 0.3333, 0.0683], ["C", 0.5, 0.6667, 0.0683], ["C", 0.5, 0.1667, 0.0683], ["C", 0.6667, 0.5, 0.0683], ["C", 0.8333, 0.8333, 0.0683], ["C", 0.6667, 1.0, 0.0683], ["C", 0.8333, 0.3333, 0.0683], ["C", 0.0, 0.6667, 0.0683], ["C", 0.0, 0.1667, 0.0683], ["Si", 0.1667, 0.5, 0.1095], ["Si", 0.3333, 0.8333, 0.1095], ["Si", 0.1667, 1.0, 0.1095], ["Si", 0.3333, 0.3333, 0.1095], ["Si", 0.5, 0.6667, 0.1095], ["Si", 0.5, 0.1667, 0.1095], ["Si", 0.6667, 0.5, 0.1095], ["Si", 0.8333, 0.8333, 0.1095], ["Si", 0.6667, 1.0, 0.1095], ["Si", 0.8333, 0.3333, 0.1095], ["Si", 0.0, 0.6667, 0.1095], ["Si", 0.0, 0.1667, 0.1095], ["C", 0.1667, 0.6667, 0.1232], ["C", 0.3333, 0.0, 0.1232], ["C", 0.1667, 0.1667, 0.1232], ["C", 0.3333, 0.5, 0.1232], ["C", 0.5, 0.8333, 0.1232], ["C", 0.5, 0.3333, 0.1232], ["C", 0.6667, 0.6667, 0.1232], ["C", 0.8333, 0.0, 0.1232], ["C", 0.6667, 0.1667, 0.1232], ["C", 0.8333, 0.5, 0.1232], ["C", 0.0, 0.8333, 0.1232], ["C", 0.0, 0.3333, 0.1232], ["Si", 0.1667, 0.6667, 0.1642], ["Si", 0.3333, 0.0, 0.1642], ["Si", 0.1667, 0.1667, 0.1642], ["Si", 0.3333, 0.5, 0.1642], ["Si", 0.5, 0.8333, 0.1642], ["Si", 0.5, 0.3333, 0.1642], ["Si", 0.6667, 0.6667, 0.1642], ["Si", 0.8333, 0.0, 0.1642], ["Si", 0.6667, 0.1667, 0.1642], ["Si", 0.8333, 0.5, 0.1642], ["Si", 0.0, 0.8333, 0.1642], ["Si", 0.0, 0.3333, 0.1642], ["C", 1.0, 0.5, 0.1778], ["C", 0.1667, 0.8333, 0.1778], ["C", 0.0, 0.0, 0.1778], ["C", 0.1667, 0.3333, 0.1778], ["C", 0.3333, 0.6667, 0.1778], ["C", 0.3333, 0.1667, 0.1778], ["C", 0.5, 0.5, 0.1778], ["C", 0.6667, 0.8333, 0.1778], ["C", 0.5, 1.0, 0.1778], ["C", 0.6667, 0.3333, 0.1778], ["C", 0.8333, 0.6667, 0.1778], ["C", 0.8333, 0.1667, 0.1778], ["Si", 1.0, 0.5, 0.2189], ["Si", 0.1667, 0.8333, 0.2189], ["Si", 0.0, 0.0, 0.2189], ["Si", 0.1667, 0.3333, 0.2189], ["Si", 0.3333, 0.6667, 0.2189], ["Si", 0.3333, 0.1667, 0.2189], ["Si", 0.5, 0.5, 0.2189], ["Si", 0.6667, 0.8333, 0.2189], ["Si", 0.5, 1.0, 0.2189], ["Si", 0.6667, 0.3333, 0.2189], ["Si", 0.8333, 0.6667, 0.2189], ["Si", 0.8333, 0.1667, 0.2189], ["C", 0.1667, 0.6667, 0.2326], ["C", 0.3333, 0.0, 0.2326], ["C", 0.1667, 0.1667, 0.2326], ["C", 0.3333, 0.5, 0.2326], ["C", 0.5, 0.8333, 0.2326], ["C", 0.5, 0.3333, 0.2326], ["C", 0.6667, 0.6667, 0.2326], ["C", 0.8333, 0.0, 0.2326], ["C", 0.6667, 0.1667, 0.2326], ["C", 0.8333, 0.5, 0.2326], ["C", 0.0, 0.8333, 0.2326], ["C", 0.0, 0.3333, 0.2326], ["H", 0.1667, 0.6667, 0.2559], ["H", 0.3333, 0.0, 0.2559], ["H", 0.1667, 0.1667, 0.2559], ["H", 0.3333, 0.5, 0.2559], ["H", 0.5, 0.8333, 0.2559], ["H", 0.5, 0.3333, 0.2559], ["H", 0.6667, 0.6667, 0.2559], ["H", 0.8333, 0.0, 0.2559], ["H", 0.6667, 0.1667, 0.2559], ["H", 0.8333, 0.5, 0.2559], ["H", 0.0, 0.8333, 0.2559], ["H", 0.0, 0.3333, 0.2559], ["O", 0.8026, 0.0955, 0.7631], ["O", 0.1391, 0.8121, 0.9663], ["O", 0.8271, 0.9717, 0.8665], ["P", 0.3144, 0.1752, 0.9325], ["Hf", 0.2683, 0.933, 0.7107], ["Hf", 0.5002, 0.8309, 0.9381], ["O", 0.9985, 0.0114, 0.9649], ["Hf", 0.5586, 0.3641, 0.7713], ["O", 0.8717, 0.6671, 0.838], ["O", 0.1559, 0.6481, 0.8857], ["O", 0.0685, 0.1788, 0.8524], ["P", 0.2543, 0.7622, 0.652], ["O", 0.3493, 0.3257, 0.8221], ["O", 0.9224, 0.2699, 0.8033], ["O", 0.7727, 0.8631, 0.7864], ["O", 0.16, 0.2914, 0.6321], ["O", 0.1657, 0.0027, 0.7398], ["O", 0.371, 0.7211, 0.8531], ["O", 0.7099, 0.2593, 0.7806], ["O", 0.6934, 0.5385, 0.9229], ["P", 0.5297, 0.2967, 0.6997], ["O", 0.5079, 0.4829, 0.9639], ["O", 0.6014, 0.4715, 0.8449], ["O", 0.4328, 0.5884, 0.6782], ["O", 0.7245, 0.5138, 0.7966], ["O", 0.1898, 0.9467, 0.7905], ["O", 0.5342, 0.0072, 0.6296], ["O", 0.9072, 0.1678, 0.9036], ["O", 0.0443, 0.9698, 0.8861], ["O", 0.4195, 0.141, 0.7063], ["Hf", 0.0767, 0.809, 0.8216], ["O", 0.3474, 0.8838, 0.6722], ["O", 0.9936, 0.9406, 0.8321], ["Hf", 0.1676, 0.8632, 0.8949], ["O", 0.865, 0.6795, 0.9668], ["O", 0.9593, 0.4816, 0.6313], ["Hf", 0.7047, 0.2032, 0.8259], ["O", 0.3968, 0.6498, 0.8043], ["O", 0.4431, 0.358, 0.6829], ["O", 0.6661, 0.0142, 0.6766], ["O", 0.19, 0.4704, 0.8355], ["O", 0.1197, 0.1344, 0.7825], ["O", 0.6555, 0.3584, 0.9643], ["P", 0.6681, 0.007, 0.6454], ["O", 0.3187, 0.1638, 0.9661], ["P", 0.3714, 0.5555, 0.7746], ["O", 0.3714, 0.6527, 0.7499], ["O", 0.9965, 0.5405, 0.964], ["O", 0.4881, 0.5148, 0.7723], ["O", 0.5273, 0.2373, 0.8201], ["O", 0.1782, 0.6827, 0.8149], ["O", 0.91, 0.5373, 0.6953], ["O", 0.3263, 0.6976, 0.6322], ["O", 0.1464, 0.7036, 0.7246], ["O", 0.2052, 0.2138, 0.9223], ["P", 0.4578, 0.3058, 0.8409], ["O", 0.4953, 0.9837, 0.9632], ["O", 0.0223, 0.0198, 0.63], ["P", 0.5926, 0.4319, 0.9431], ["O", 0.6071, 0.8084, 0.7214], ["O", 0.721, 0.1363, 0.8665], ["P", 0.7092, 0.9554, 0.7836], ["O", 0.6588, 0.315, 0.6837], ["P", 0.7523, 0.5185, 0.8293], ["P", 0.4979, 0.8168, 0.7384], ["O", 0.6782, 0.014, 0.812], ["Hf", 0.0096, 0.1728, 0.9414], ["P", 0.9922, 0.0166, 0.8596], ["O", 0.6486, 0.8279, 0.9641], ["O", 0.0051, 0.7073, 0.9212], ["P", 0.5131, 0.5199, 0.6679], ["O", 0.2019, 0.8872, 0.8536], ["O", 0.6591, 0.9505, 0.9066], ["P", 0.2735, 0.6273, 0.8266], ["O", 0.3683, 0.1871, 0.7698], ["O", 0.3952, 0.6553, 0.9055], ["O", 0.6576, 0.3346, 0.6288], ["O", 0.2226, 0.4262, 0.7784], ["O", 0.2898, 0.0338, 0.9205], ["O", 0.6652, 0.8671, 0.6313], ["O", 0.2965, 0.1554, 0.6306], ["P", 0.7741, 0.0586, 0.8867], ["O", 0.4142, 0.8918, 0.7301], ["O", 0.8428, 0.6595, 0.6302], ["P", 0.3181, 0.7109, 0.8865], ["P", 0.0583, 0.6664, 0.697], ["O", 0.5528, 0.8869, 0.77], ["P", 0.1582, 0.1512, 0.6455], ["P", 0.2069, 0.068, 0.7697], ["O", 0.343, 0.6834, 0.9644], ["P", 0.8543, 0.26, 0.7711], ["O", 0.156, 0.1368, 0.6768], ["O", 0.8019, 0.412, 0.8385], ["O", 0.3706, 0.8657, 0.8996], ["O", 0.15, 0.3367, 0.9656], ["O", 0.9452, 0.3664, 0.7498], ["O", 0.075, 0.8133, 0.6879], ["Hf", 0.7959, 0.4874, 0.6561], ["O", 0.4076, 0.2323, 0.8687], ["O", 0.1459, 0.6329, 0.6713], ["O", 0.4874, 0.4846, 0.6334], ["O", 0.8059, 0.1394, 0.6305], ["Hf", 0.1346, 0.281, 0.8125], ["O", 0.8491, 0.1719, 0.9645], ["O", 0.6728, 0.5767, 0.6731], ["P", 0.9989, 0.6811, 0.9531], ["O", 0.5822, 0.3782, 0.7297], ["O", 0.4716, 0.2981, 0.9254], ["O", 0.1733, 0.815, 0.6312]]}, "structure_after_r2scan": {"lattice_angstrom": [[9.228, 5.328, 0.0], [-9.228, 5.328, 0.0], [0.0, 0.0, 46.003]], "sites_fractional": [["Si", 0.9889, 0.4935, 0.5966], ["Si", 0.1677, 0.8284, 0.5956], ["Si", 0.0015, 0.0006, 0.5942], ["Si", 0.164, 0.3269, 0.5958], ["Si", 0.3306, 0.6675, 0.5949], ["Si", 0.3283, 0.165, 0.5951], ["Si", 0.4993, 0.4981, 0.5972], ["Si", 0.6665, 0.8351, 0.5954], ["Si", 0.5059, 0.002, 0.5945], ["Si", 0.6644, 0.3335, 0.5943], ["Si", 0.835, 0.6643, 0.5959], ["Si", 0.8303, 0.1635, 0.5949], ["C", 0.1619, 0.6612, 0.5821], ["C", 0.3347, 0.9991, 0.5833], ["C", 0.1656, 0.1655, 0.5801], ["C", 0.3316, 0.499, 0.5839], ["C", 0.4985, 0.8315, 0.5814], ["C", 0.4952, 0.3316, 0.5821], ["C", 0.6658, 0.6666, 0.5836], ["C", 0.8336, 0.9984, 0.5814], ["C", 0.6675, 0.1677, 0.5808], ["C", 0.8302, 0.4986, 0.5803], ["C", 0.0027, 0.8333, 0.5827], ["C", 0.9988, 0.3306, 0.5832], ["Si", 0.1651, 0.6652, 0.5411], ["Si", 0.3337, 0.0, 0.5413], ["Si", 0.1665, 0.1667, 0.5402], ["Si", 0.3329, 0.4996, 0.5416], ["Si", 0.4997, 0.8328, 0.5407], ["Si", 0.4989, 0.3332, 0.5412], ["Si", 0.6663, 0.6664, 0.5417], ["Si", 0.8335, 0.9996, 0.5408], ["Si", 0.6671, 0.1672, 0.5405], ["Si", 0.8329, 0.4998, 0.5406], ["Si", 0.0007, 0.833, 0.5413], ["Si", 0.9995, 0.3327, 0.5415], ["C", 0.1667, 0.5, 0.5274], ["C", 0.3333, 0.8333, 0.5274], ["C", 0.1667, 1.0, 0.5274], ["C", 0.3333, 0.3333, 0.5274], ["C", 0.5, 0.6667, 0.5274], ["C", 0.5, 0.1667, 0.5274], ["C", 0.6667, 0.5, 0.5274], ["C", 0.8333, 0.8333, 0.5274], ["C", 0.6667, 1.0, 0.5274], ["C", 0.8333, 0.3333, 0.5274], ["C", 0.0, 0.6667, 0.5274], ["C", 0.0, 0.1667, 0.5274], ["Si", 0.1667, 0.5, 0.4862], ["Si", 0.3333, 0.8333, 0.4862], ["Si", 0.1667, 1.0, 0.4862], ["Si", 0.3333, 0.3333, 0.4862], ["Si", 0.5, 0.6667, 0.4862], ["Si", 0.5, 0.1667, 0.4862], ["Si", 0.6667, 0.5, 0.4862], ["Si", 0.8333, 0.8333, 0.4862], ["Si", 0.6667, 1.0, 0.4862], ["Si", 0.8333, 0.3333, 0.4862], ["Si", 0.0, 0.6667, 0.4862], ["Si", 0.0, 0.1667, 0.4862], ["C", 0.1667, 0.6667, 0.4725], ["C", 0.3333, 0.0, 0.4725], ["C", 0.1667, 0.1667, 0.4725], ["C", 0.3333, 0.5, 0.4725], ["C", 0.5, 0.8333, 0.4725], ["C", 0.5, 0.3333, 0.4725], ["C", 0.6667, 0.6667, 0.4725], ["C", 0.8333, 0.0, 0.4725], ["C", 0.6667, 0.1667, 0.4725], ["C", 0.8333, 0.5, 0.4725], ["C", 0.0, 0.8333, 0.4725], ["C", 0.0, 0.3333, 0.4725], ["Si", 0.1667, 0.6667, 0.4315], ["Si", 0.3333, 0.0, 0.4315], ["Si", 0.1667, 0.1667, 0.4315], ["Si", 0.3333, 0.5, 0.4315], ["Si", 0.5, 0.8333, 0.4315], ["Si", 0.5, 0.3333, 0.4315], ["Si", 0.6667, 0.6667, 0.4315], ["Si", 0.8333, 0.0, 0.4315], ["Si", 0.6667, 0.1667, 0.4315], ["Si", 0.8333, 0.5, 0.4315], ["Si", 0.0, 0.8333, 0.4315], ["Si", 0.0, 0.3333, 0.4315], ["C", 1.0, 0.5, 0.4179], ["C", 0.1667, 0.8333, 0.4179], ["C", 0.0, 0.0, 0.4179], ["C", 0.1667, 0.3333, 0.4179], ["C", 0.3333, 0.6667, 0.4179], ["C", 0.3333, 0.1667, 0.4179], ["C", 0.5, 0.5, 0.4179], ["C", 0.6667, 0.8333, 0.4179], ["C", 0.5, 1.0, 0.4179], ["C", 0.6667, 0.3333, 0.4179], ["C", 0.8333, 0.6667, 0.4179], ["C", 0.8333, 0.1667, 0.4179], ["Si", 1.0, 0.5, 0.3768], ["Si", 0.1667, 0.8333, 0.3768], ["Si", 0.0, 0.0, 0.3768], ["Si", 0.1667, 0.3333, 0.3768], ["Si", 0.3333, 0.6667, 0.3768], ["Si", 0.3333, 0.1667, 0.3768], ["Si", 0.5, 0.5, 0.3768], ["Si", 0.6667, 0.8333, 0.3768], ["Si", 0.5, 1.0, 0.3768], ["Si", 0.6667, 0.3333, 0.3768], ["Si", 0.8333, 0.6667, 0.3768], ["Si", 0.8333, 0.1667, 0.3768], ["C", 0.1667, 0.6667, 0.3631], ["C", 0.3333, 0.0, 0.3631], ["C", 0.1667, 0.1667, 0.3631], ["C", 0.3333, 0.5, 0.3631], ["C", 0.5, 0.8333, 0.3631], ["C", 0.5, 0.3333, 0.3631], ["C", 0.6667, 0.6667, 0.3631], ["C", 0.8333, 0.0, 0.3631], ["C", 0.6667, 0.1667, 0.3631], ["C", 0.8333, 0.5, 0.3631], ["C", 0.0, 0.8333, 0.3631], ["C", 0.0, 0.3333, 0.3631], ["H", 0.1667, 0.6667, 0.3398], ["H", 0.3333, 0.0, 0.3398], ["H", 0.1667, 0.1667, 0.3398], ["H", 0.3333, 0.5, 0.3398], ["H", 0.5, 0.8333, 0.3398], ["H", 0.5, 0.3333, 0.3398], ["H", 0.6667, 0.6667, 0.3398], ["H", 0.8333, 0.0, 0.3398], ["H", 0.6667, 0.1667, 0.3398], ["H", 0.8333, 0.5, 0.3398], ["H", 0.0, 0.8333, 0.3398], ["H", 0.0, 0.3333, 0.3398], ["Si", 0.001, 0.5037, 0.0011], ["Si", 0.1669, 0.8328, 0.0021], ["Si", 0.9999, 0.0018, 0.0006], ["Si", 0.1681, 0.3374, 0.0002], ["Si", 0.3381, 0.6708, 0.9994], ["Si", 0.3307, 0.1653, 0.0014], ["Si", 0.5022, 0.4979, 0.9999], ["Si", 0.6678, 0.8337, 0.0005], ["Si", 0.5028, 0.9981, 0.9985], ["Si", 0.6651, 0.3355, 0.0003], ["Si", 0.8379, 0.67, 0.0025], ["Si", 0.8358, 0.1677, 0.9991], ["C", 0.169, 0.6671, 0.0141], ["C", 0.335, 0.9997, 0.0129], ["C", 0.1669, 0.1689, 0.0141], ["C", 0.3374, 0.5024, 0.0127], ["C", 0.5023, 0.8349, 0.0145], ["C", 0.4985, 0.3316, 0.0141], ["C", 0.6684, 0.6657, 0.0132], ["C", 0.8335, 0.0007, 0.014], ["C", 0.6677, 0.1689, 0.0119], ["C", 0.8328, 0.5, 0.0142], ["C", 0.0024, 0.8368, 0.0149], ["C", 0.0006, 0.337, 0.0134], ["Si", 0.1675, 0.6664, 0.055], ["Si", 0.3338, 0.9995, 0.0546], ["Si", 0.1665, 0.1671, 0.0549], ["Si", 0.3344, 0.5005, 0.0543], ["Si", 0.5004, 0.8338, 0.0547], ["Si", 0.4995, 0.3329, 0.055], ["Si", 0.6666, 0.6664, 0.0547], ["Si", 0.8331, 0.0002, 0.0547], ["Si", 0.6668, 0.1667, 0.054], ["Si", 0.833, 0.4993, 0.0551], ["Si", 0.0003, 0.8344, 0.0554], ["Si", 0.9998, 0.334, 0.0546], ["C", 0.1667, 0.5, 0.0683], ["C", 0.3333, 0.8333, 0.0683], ["C", 0.1667, 1.0, 0.0683], ["C", 0.3333, 0.3333, 0.0683], ["C", 0.5, 0.6667, 0.0683], ["C", 0.5, 0.1667, 0.0683], ["C", 0.6667, 0.5, 0.0683], ["C", 0.8333, 0.8333, 0.0683], ["C", 0.6667, 1.0, 0.0683], ["C", 0.8333, 0.3333, 0.0683], ["C", 0.0, 0.6667, 0.0683], ["C", 0.0, 0.1667, 0.0683], ["Si", 0.1667, 0.5, 0.1095], ["Si", 0.3333, 0.8333, 0.1095], ["Si", 0.1667, 1.0, 0.1095], ["Si", 0.3333, 0.3333, 0.1095], ["Si", 0.5, 0.6667, 0.1095], ["Si", 0.5, 0.1667, 0.1095], ["Si", 0.6667, 0.5, 0.1095], ["Si", 0.8333, 0.8333, 0.1095], ["Si", 0.6667, 1.0, 0.1095], ["Si", 0.8333, 0.3333, 0.1095], ["Si", 0.0, 0.6667, 0.1095], ["Si", 0.0, 0.1667, 0.1095], ["C", 0.1667, 0.6667, 0.1232], ["C", 0.3333, 0.0, 0.1232], ["C", 0.1667, 0.1667, 0.1232], ["C", 0.3333, 0.5, 0.1232], ["C", 0.5, 0.8333, 0.1232], ["C", 0.5, 0.3333, 0.1232], ["C", 0.6667, 0.6667, 0.1232], ["C", 0.8333, 0.0, 0.1232], ["C", 0.6667, 0.1667, 0.1232], ["C", 0.8333, 0.5, 0.1232], ["C", 0.0, 0.8333, 0.1232], ["C", 0.0, 0.3333, 0.1232], ["Si", 0.1667, 0.6667, 0.1642], ["Si", 0.3333, 0.0, 0.1642], ["Si", 0.1667, 0.1667, 0.1642], ["Si", 0.3333, 0.5, 0.1642], ["Si", 0.5, 0.8333, 0.1642], ["Si", 0.5, 0.3333, 0.1642], ["Si", 0.6667, 0.6667, 0.1642], ["Si", 0.8333, 0.0, 0.1642], ["Si", 0.6667, 0.1667, 0.1642], ["Si", 0.8333, 0.5, 0.1642], ["Si", 0.0, 0.8333, 0.1642], ["Si", 0.0, 0.3333, 0.1642], ["C", 1.0, 0.5, 0.1778], ["C", 0.1667, 0.8333, 0.1778], ["C", 0.0, 0.0, 0.1778], ["C", 0.1667, 0.3333, 0.1778], ["C", 0.3333, 0.6667, 0.1778], ["C", 0.3333, 0.1667, 0.1778], ["C", 0.5, 0.5, 0.1778], ["C", 0.6667, 0.8333, 0.1778], ["C", 0.5, 1.0, 0.1778], ["C", 0.6667, 0.3333, 0.1778], ["C", 0.8333, 0.6667, 0.1778], ["C", 0.8333, 0.1667, 0.1778], ["Si", 1.0, 0.5, 0.2189], ["Si", 0.1667, 0.8333, 0.2189], ["Si", 0.0, 0.0, 0.2189], ["Si", 0.1667, 0.3333, 0.2189], ["Si", 0.3333, 0.6667, 0.2189], ["Si", 0.3333, 0.1667, 0.2189], ["Si", 0.5, 0.5, 0.2189], ["Si", 0.6667, 0.8333, 0.2189], ["Si", 0.5, 1.0, 0.2189], ["Si", 0.6667, 0.3333, 0.2189], ["Si", 0.8333, 0.6667, 0.2189], ["Si", 0.8333, 0.1667, 0.2189], ["C", 0.1667, 0.6667, 0.2326], ["C", 0.3333, 0.0, 0.2326], ["C", 0.1667, 0.1667, 0.2326], ["C", 0.3333, 0.5, 0.2326], ["C", 0.5, 0.8333, 0.2326], ["C", 0.5, 0.3333, 0.2326], ["C", 0.6667, 0.6667, 0.2326], ["C", 0.8333, 0.0, 0.2326], ["C", 0.6667, 0.1667, 0.2326], ["C", 0.8333, 0.5, 0.2326], ["C", 0.0, 0.8333, 0.2326], ["C", 0.0, 0.3333, 0.2326], ["H", 0.1667, 0.6667, 0.2559], ["H", 0.3333, 0.0, 0.2559], ["H", 0.1667, 0.1667, 0.2559], ["H", 0.3333, 0.5, 0.2559], ["H", 0.5, 0.8333, 0.2559], ["H", 0.5, 0.3333, 0.2559], ["H", 0.6667, 0.6667, 0.2559], ["H", 0.8333, 0.0, 0.2559], ["H", 0.6667, 0.1667, 0.2559], ["H", 0.8333, 0.5, 0.2559], ["H", 0.0, 0.8333, 0.2559], ["H", 0.0, 0.3333, 0.2559], ["O", 0.8389, 0.0102, 0.7688], ["O", 0.1408, 0.8088, 0.9658], ["O", 0.8442, 0.9418, 0.869], ["P", 0.3215, 0.1663, 0.9322], ["Hf", 0.2871, 0.922, 0.7104], ["Hf", 0.5172, 0.8314, 0.9399], ["O", 0.0023, 0.0089, 0.9651], ["Hf", 0.5311, 0.3569, 0.7695], ["O", 0.8911, 0.6061, 0.8276], ["O", 0.1783, 0.6292, 0.8912], ["O", 0.0902, 0.1334, 0.8517], ["P", 0.2607, 0.7525, 0.6515], ["O", 0.4079, 0.3101, 0.8136], ["O", 0.962, 0.2096, 0.8039], ["O", 0.7322, 0.7559, 0.7887], ["O", 0.1612, 0.2944, 0.6314], ["O", 0.176, 0.9706, 0.7418], ["O", 0.3868, 0.6949, 0.8568], ["O", 0.7405, 0.1732, 0.7815], ["O", 0.6988, 0.5334, 0.9226], ["P", 0.5251, 0.2891, 0.6975], ["O", 0.5137, 0.4821, 0.9637], ["O", 0.6363, 0.4207, 0.843], ["O", 0.4341, 0.585, 0.6776], ["O", 0.7148, 0.4286, 0.7916], ["O", 0.2143, 0.9086, 0.7917], ["O", 0.5356, 0.004, 0.6299], ["O", 0.9297, 0.1559, 0.902], ["O", 0.058, 0.9364, 0.8879], ["O", 0.4138, 0.1309, 0.7022], ["Hf", 0.0963, 0.7742, 0.8226], ["O", 0.3589, 0.8649, 0.6729], ["O", 0.9889, 0.8806, 0.8351], ["Hf", 0.1871, 0.8458, 0.8973], ["O", 0.8682, 0.677, 0.9664], ["O", 0.9595, 0.4797, 0.6309], ["Hf", 0.6993, 0.1338, 0.8243], ["O", 0.4074, 0.6276, 0.8074], ["O", 0.4436, 0.3519, 0.6798], ["O", 0.6705, 0.0076, 0.6767], ["O", 0.2239, 0.4361, 0.8405], ["O", 0.1556, 0.1048, 0.786], ["O", 0.6571, 0.3539, 0.9642], ["P", 0.6704, 0.0033, 0.6454], ["O", 0.3244, 0.1572, 0.9657], ["P", 0.3662, 0.5453, 0.7763], ["O", 0.3552, 0.6491, 0.755], ["O", 0.9982, 0.5355, 0.9645], ["O", 0.4865, 0.5165, 0.7682], ["O", 0.5261, 0.162, 0.827], ["O", 0.1818, 0.6343, 0.8205], ["O", 0.9151, 0.5375, 0.6955], ["O", 0.3293, 0.6876, 0.6313], ["O", 0.1605, 0.6887, 0.7232], ["O", 0.2057, 0.1951, 0.9218], ["P", 0.4798, 0.2705, 0.8393], ["O", 0.5059, 0.985, 0.9633], ["O", 0.0224, 0.0225, 0.6299], ["P", 0.5967, 0.4289, 0.943], ["O", 0.5884, 0.7754, 0.7232], ["O", 0.7314, 0.0991, 0.8665], ["P", 0.715, 0.8829, 0.7877], ["O", 0.6614, 0.3123, 0.6839], ["P", 0.7712, 0.4537, 0.8231], ["P", 0.498, 0.8034, 0.7422], ["O", 0.7045, 0.9483, 0.817], ["Hf", 0.0173, 0.1707, 0.942], ["P", 0.0028, 0.9749, 0.8609], ["O", 0.6608, 0.8246, 0.9654], ["O", 0.0097, 0.6934, 0.9211], ["P", 0.515, 0.5183, 0.6669], ["O", 0.2138, 0.8549, 0.8559], ["O", 0.6857, 0.9361, 0.9095], ["P", 0.2885, 0.5923, 0.8316], ["O", 0.3956, 0.1448, 0.769], ["O", 0.4224, 0.6459, 0.9093], ["O", 0.6589, 0.3372, 0.6289], ["O", 0.2271, 0.4067, 0.7814], ["O", 0.3106, 0.0299, 0.92], ["O", 0.6676, 0.8649, 0.631], ["O", 0.2948, 0.156, 0.6307], ["P", 0.794, 0.0358, 0.8876], ["O", 0.4299, 0.8951, 0.735], ["O", 0.8465, 0.6589, 0.6303], ["P", 0.3405, 0.6947, 0.8904], ["P", 0.0674, 0.6595, 0.6966], ["O", 0.5695, 0.8661, 0.7734], ["P", 0.1572, 0.1547, 0.6454], ["P", 0.2325, 0.0323, 0.7714], ["O", 0.3493, 0.6855, 0.9645], ["P", 0.8839, 0.1783, 0.7725], ["O", 0.1522, 0.1442, 0.6767], ["O", 0.8231, 0.3498, 0.8316], ["O", 0.3956, 0.8551, 0.9004], ["O", 0.159, 0.336, 0.9651], ["O", 0.968, 0.27, 0.7486], ["O", 0.0907, 0.8106, 0.6887], ["Hf", 0.7998, 0.4871, 0.6559], ["O", 0.3959, 0.227, 0.866], ["O", 0.1454, 0.623, 0.6698], ["O", 0.4925, 0.4897, 0.6325], ["O", 0.8063, 0.1374, 0.6304], ["Hf", 0.1616, 0.2515, 0.8145], ["O", 0.8546, 0.17, 0.9642], ["O", 0.6738, 0.5739, 0.6729], ["P", 0.0008, 0.6749, 0.9532], ["O", 0.5614, 0.3624, 0.7282], ["O", 0.4749, 0.2966, 0.9249], ["O", 0.1872, 0.8164, 0.6316]]}, "definitions": "The barrier for holes is the channel's valence edge less the insulator's, and that for electrons is the insulator's conduction edge less the channel's. By our own rule, the glass's valence edge passes over one filled level for every 20 anions, which in oxides usually puts it 0.2 to 0.7 eV under the highest, and with nitrogen can put it further. Its conduction edge passes over up to as many empty levels that are spread over fewer than ten atoms.", "run_times": ["r²SCAN and HSE06 on the channel's crystal (8 atoms): 8 s on 16 vCPUs (Intel Xeon).", "melt, quench and vibrations of the glass with PET-MAD, 6 runs (107 atoms): 994 to 3,502 s each on 4 vCPUs (AMD EPYC, Intel Xeon).", "r²SCAN relaxation of the glass in the DFT code, 6 runs (107 atoms): 301 to 985 s each on 16 vCPUs (AMD EPYC, Intel Xeon).", "levels of the glass in the DFT code, once with HSE06 and twice with dielectric-dependent PBE0, 6 runs (107 atoms): 343 to 1,251 s each on 16 vCPUs (AMD EPYC, Intel Xeon).", "melt and quench of the insulator on the channel with PET-MAD, 10 runs (277 atoms): 511 to 1,901 s each on 16 vCPUs (AMD EPYC, Intel Xeon).", "r²SCAN relaxation of the stack in the DFT code, 10 runs (373 atoms): 292 to 598 s each on 16 vCPUs (Intel Xeon)."]}